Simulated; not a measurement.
{"formula": "KAgPaSe3", "space_group": "Cmcm", "property": "magnetic ordering temperature, exchange couplings and magnons", "method": {"name": "r²SCAN linear response, with a classical Monte Carlo", "program": "The DFT code and UppASD 6.0.2", "known_error": "Our tests had too few crystals with such spins to give its error."}, "notes": ["These values belong to the calculated collinear order, which may well not be the real one, and another order would have others.", "The spins are turned slightly, with all the electrons free to relax, and the energy is mapped on E = −Σ J e·e over pairs of unit vectors, so a positive J favours parallel spins.", "The response is on a k-mesh of 40 points, with 252 empty bands and a smearing of 0.05 eV.", "The Curie–Weiss temperature is much rougher than an ordering temperature, and can have the wrong sign where couplings compete.", "With the same couplings, quantum spins S would have mean-field and Curie–Weiss temperatures (S + 1)/S times as large as these classical ones.", "The remaining notes are on the crystal's structure and ground state.", "Few compounds of Pa have been made, so a missing competing phase is likelier than usual.", "A partly filled 5f shell has several states in r²SCAN, and a calculation can end in one that is up to 0.1 eV per atom above the lowest, with another gap and another ranking of the magnetic orders.", "r²SCAN puts the filled 5f levels of protactinium too high and the empty ones too low, so the real gap may be much wider than r²SCAN's.", "With spin–orbit coupling a gap in r²SCAN+rVV10 is usually too narrow, so it needn't be nearer the real one than the gap without.", "r²SCAN+rVV10 can choose the wrong magnetic order, or give one to a crystal that really has none."], "caution": "Some of these results are doubtful; see the notes after them.", "structure": {"cell": {"a": 4.253, "b": 14.269, "c": 10.902}, "sites": [["K", "4c", 0, 0.2525, 0.25], ["Ag", "4c", 0, 0.5398, 0.25], ["Pa", "4a", 0, 0, 0], ["Se", "4c", 0, 0.9284, 0.25], ["Se", "8f", 0, 0.3669, 0.5455]], "relaxed_in": "r²SCAN+rVV10", "starting_structure": "a calculated one from the Open Quantum Materials Database"}, "values": {"neel_temperature_K": null}, "ground_state": {"method": "r²SCAN+rVV10", "program": "dft", "energy_above_hull_meV_per_atom": 0, "magnetic_order": "antiferromagnetic"}, "notes_on_the_results": {"notes": ["Because of the f moments of Pa, none of the figures below is given as a value.", "In this calculation it is an insulator. Its spins are Pa 1.02 μB, with what they induce around them. Spin–orbit coupling is left out, and the functional describes the f moments of Pa badly, so what follows may be far from the truth.", "The chief couplings in meV, each with the first atom's number of such neighbours and how their spins lie: Pa–Pa −0.81 (2 at 4.25 Å, opposed), −0.60 (2 at 5.45 Å, opposed), +0.12 (4 at 6.91 Å, parallel), +0.02 (4 at 7.44 Å, half opposed), −0.13 (2 at 8.51 Å, parallel), −0.04 (4 at 9.57 Å, half opposed).", "All of one atom's couplings add up to: Pa +3.05 meV. In such a sum each counts as positive where it favours this order. The model fades them out between 7 and 14 Å, and each sum is of the faded ones, though the chief couplings are given whole. In the model, parallel spins lie 2.9 meV per spin above this order, with the structure held.", "Cooled in UppASD, the model ends in a spiral or canted state, 0.01 meV per spin below this order. That gain is 0.5% of the cooled state's energy. In that state the Pa–Pa pairs at 9.57 Å that are parallel in this order have a mean cosine of −0.23, and the Pa–Pa pairs at 9.57 Å that are opposed in this order have a mean cosine of −0.29.", "In a classical Monte Carlo (UppASD) the cooled state orders at 5.5 K, against 12 K in mean field. That state isn't the collinear order that was calculated, but is nearly level with it and has no net moment either. The Curie–Weiss temperature is −10 K for these classical spins.", "In our tests this response put near neighbours' couplings up to about 4 meV too far in favour of the order that it started from. With couplings as weak as these, that can decide whether the order is stable, and raise its temperature and its magnons' energies and speeds.", "The remaining notes are on the crystal's structure and ground state.", "The ground state's moments on protactinium are the spins alone, without the orbital moments that spin–orbit coupling brings. The real moments on protactinium, and their order, may be quite different, or they may vanish.", "The ground state's band edges weren't searched for again with spin–orbit coupling, so its gap with that may be too wide."]}, "run_times": {"this_property": ["r²SCAN single point (24 atoms, 24 k-points, spin-polarised, light settings): 34 s on 16 vCPUs (Intel Xeon).", "r²SCAN single point with exchange couplings (24 atoms, 40 k-points, spin-polarised): 13 min on 32 vCPUs (Intel Xeon).", "UppASD, classical Heisenberg Monte Carlo temperature scan with the model's ground state and spin waves (4 spins and 148 couplings per cell, supercells of some thousands of spins): 29 s on 16 vCPUs (Intel Xeon).", "Together these used 7.4 vCPU-hours."]}}